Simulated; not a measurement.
{"material": "amorphous AlTaO₄ on Ge", "family": "amorphous insulators on silicon, germanium and other cubic channels", "design": {"channel": "Ge", "host": "Ta", "guest": "Al", "share": 0.5, "nitrogen": 0}, "what": "one periodic stack of amorphous AlTaO₄ and Ge(001), with two interfaces", "formula": "Al22Ta22Ge88O104", "method": "A stack is periodic, with two abrupt interfaces on Ge(001), and has no native oxide, interlayer, hydrogen or fixed charge. The insulator has just enough extra anions to take the electrons of the faces' cut bonds. The insulator was melted and quenched between the faces by the learned potential PET-MAD, with every mass set to 25 u, under restraints that keep the channel whole, its back bonds free of anions, the anions apart and the film unpolarised. Then r²SCAN relaxed it for up to about eight steps at one k-point, with the channel's inner planes held, and lined up the two sides by the potentials at their atoms. The insulator's edges are medians over 6 cells of the glass alone, which PET-MAD quenched and r²SCAN relaxed. They are from PBE0 with 1/ε∞ of exact exchange, in one snapshot of PET-MAD's zero-point and 300 K vibrations. The channel's edges are HSE06's at r²SCAN's lattice, with the valence edge raised as spin–orbit coupling raises r²SCAN's. The code is our DFT code, but for the channel's lattice and spin–orbit shift and the glass's ε∞, which are VASP's.", "check_against_measurements": {"summary": "This method failed its check, against internal photoemission from one group on 12 channels and photoemission from seven groups on silicon. Between channels, a change in the insulator's conduction edge over the channel's valence edge was 0.68 eV off (root mean square), where 0.5 was allowed and predicting no change gives 0.70. A change of insulator was 0.69 eV off for electrons, against 0.64, and 0.87 for holes, against 0.92. Without silica, both were about twice as far off as predicting no change. Against internal photoemission, the conduction edges of insulators other than silica lay 0.5 eV too low on silicon, on average, and 0.5 eV too high on germanium. Barriers for holes were 0.7 eV too high on average, and Al₂O₃'s and HfO₂'s on silicon 0.9 to 2.3 eV too high. Nine of the alloy channels weren't compared, SiGe among them. The channel's gap, which the barrier for electrons subtracts, is unchecked, as are the density, the permittivity and the bonds.", "properties": {}}, "caveats": ["The potential feels no long-range field, and it sets where the ions near the interface end up, and so the interface's dipole. Melting eight pairs again in r²SCAN moved their mean barriers by up to 0.7 eV, and the standard errors leave that out.", "A stack has a gap if r²SCAN gives it over 0.3 eV at its one k-point. The others are averaged in, and the mean is unsound if they are the majority.", "By our own rule, a cell is partly crystallised if its cations' strongest Bragg peak is over half a perfect crystal's. Glassy ones have 0.15 to 0.4 of it, and some lie between.", "The hybrid's gaps of these glasses can miss those of real films by about 2 eV either way. Silica's is 9.9 eV against a measured 8.9 (Afanas'ev and Stesmans, 2000)."], "against_photoemission": "This very pair wasn't compared. In the check's Al₂O₃ on Ge, the insulator's conduction edge over the channel's valence edge is 0.58 eV above one group's measured value, and the barrier for holes is 0.48 eV above what follows from that group's gap of the insulator. This design may miss by another amount.", "this_stack": {"electron_barrier_ev": 1.894, "hole_barrier_ev": 3.849, "r2scan_gap_at_one_k_point_ev": 0.933}, "mean_of_all_stacks": {"electron_barrier_ev": 2.208, "hole_barrier_ev": 3.535, "percent_with_a_gap": 80.0}, "partly_crystallised": false, "strongest_bragg_peak_of_the_cations": 0.25, "mean_atom_of_the_channel_faces": {"bonds_to_insulator_anions": 2.0, "bonds_to_insulator_cations": 0.062, "bonds_along_the_face": 0.0, "share_with_under_four_bonds": 0.0}, "largest_force_left_ev_angstrom": 0.118, "quench_ps": 14.1, "structure_from_learned_potential": {"lattice_angstrom": [[11.361, 0.0, 0.0], [0.0, 11.361, 0.0], [0.0, 0.0, 32.262]], "sites_fractional": [["Ge", 0.0232, 0.0128, 0.4356], ["Ge", 0.2232, 0.2319, 0.4454], ["Ge", 0.0259, 0.5227, 0.4314], ["Ge", 0.24, 0.7345, 0.4396], ["Ge", 0.5193, 0.0276, 0.4375], ["Ge", 0.7338, 0.2321, 0.4395], ["Ge", 0.5267, 0.5252, 0.4445], ["Ge", 0.744, 0.7354, 0.4467], ["Ge", 0.1335, 0.3721, 0.3944], ["Ge", 0.3745, 0.1368, 0.3976], ["Ge", 0.1351, 0.8753, 0.394], ["Ge", 0.3835, 0.6242, 0.3979], ["Ge", 0.6262, 0.3805, 0.3988], ["Ge", 0.876, 0.124, 0.3959], ["Ge", 0.6315, 0.8755, 0.4], ["Ge", 0.8751, 0.636, 0.396], ["Ge", 0.9999, 0.2509, 0.3525], ["Ge", 0.2572, 0.005, 0.3525], ["Ge", 0.0026, 0.7551, 0.3518], ["Ge", 0.2575, 0.5017, 0.3526], ["Ge", 0.5014, 0.2575, 0.3533], ["Ge", 0.7515, 0.9981, 0.3531], ["Ge", 0.503, 0.7537, 0.3542], ["Ge", 0.7526, 0.5017, 0.3537], ["Ge", 0.125, 0.125, 0.3081], ["Ge", 0.375, 0.375, 0.3081], ["Ge", 0.125, 0.625, 0.3081], ["Ge", 0.375, 0.875, 0.3081], ["Ge", 0.625, 0.125, 0.3081], ["Ge", 0.875, 0.375, 0.3081], ["Ge", 0.625, 0.625, 0.3081], ["Ge", 0.875, 0.875, 0.3081], ["Ge", 0.0, 0.0, 0.2641], ["Ge", 0.25, 0.25, 0.2641], ["Ge", 0.0, 0.5, 0.2641], ["Ge", 0.25, 0.75, 0.2641], ["Ge", 0.5, 0.0, 0.2641], ["Ge", 0.75, 0.25, 0.2641], ["Ge", 0.5, 0.5, 0.2641], ["Ge", 0.75, 0.75, 0.2641], ["Ge", 0.125, 0.375, 0.2201], ["Ge", 0.375, 0.125, 0.2201], ["Ge", 0.125, 0.875, 0.2201], ["Ge", 0.375, 0.625, 0.2201], ["Ge", 0.625, 0.375, 0.2201], ["Ge", 0.875, 0.125, 0.2201], ["Ge", 0.625, 0.875, 0.2201], ["Ge", 0.875, 0.625, 0.2201], ["Ge", 0.0, 0.25, 0.1761], ["Ge", 0.25, 0.0, 0.1761], ["Ge", 0.0, 0.75, 0.1761], ["Ge", 0.25, 0.5, 0.1761], ["Ge", 0.5, 0.25, 0.1761], ["Ge", 0.75, 0.0, 0.1761], ["Ge", 0.5, 0.75, 0.1761], ["Ge", 0.75, 0.5, 0.1761], ["Ge", 0.125, 0.125, 0.1321], ["Ge", 0.375, 0.375, 0.1321], ["Ge", 0.125, 0.625, 0.1321], ["Ge", 0.375, 0.875, 0.1321], ["Ge", 0.625, 0.125, 0.1321], ["Ge", 0.875, 0.375, 0.1321], ["Ge", 0.625, 0.625, 0.1321], ["Ge", 0.875, 0.875, 0.1321], ["Ge", 0.0044, 0.9946, 0.0873], ["Ge", 0.2542, 0.2458, 0.0883], ["Ge", 0.9965, 0.4998, 0.0887], ["Ge", 0.2539, 0.7529, 0.0872], ["Ge", 0.4996, 0.0033, 0.0849], ["Ge", 0.7485, 0.2528, 0.0848], ["Ge", 0.5062, 0.4992, 0.0888], ["Ge", 0.7517, 0.7536, 0.0885], ["Ge", 0.1215, 0.3688, 0.0488], ["Ge", 0.3813, 0.1372, 0.0387], ["Ge", 0.1398, 0.882, 0.0405], ["Ge", 0.391, 0.6332, 0.0469], ["Ge", 0.6289, 0.3906, 0.0393], ["Ge", 0.8787, 0.1187, 0.0454], ["Ge", 0.6336, 0.8791, 0.044], ["Ge", 0.8749, 0.6285, 0.0451], ["Ge", 0.0212, 0.2238, 0.0041], ["Ge", 0.2421, 0.028, 0.9925], ["Ge", 0.0292, 0.7258, 0.0036], ["Ge", 0.2527, 0.5024, 0.0143], ["Ge", 0.4649, 0.3086, 0.9969], ["Ge", 0.756, 0.0028, 0.998], ["Ge", 0.528, 0.7424, 0.0], ["Ge", 0.7431, 0.5374, 0.9938], ["O", 0.2959, 0.0565, 0.7201], ["O", 0.8409, 0.5049, 0.9536], ["O", 0.1553, 0.8361, 0.8307], ["O", 0.7712, 0.9192, 0.7517], ["Ta", 0.8818, 0.5645, 0.7634], ["Al", 0.4269, 0.562, 0.5352], ["O", 0.6399, 0.379, 0.7301], ["O", 0.4099, 0.3672, 0.6884], ["O", 0.5768, 0.8393, 0.6187], ["O", 0.805, 0.7678, 0.4957], ["O", 0.2697, 0.3837, 0.604], ["Ta", 0.227, 0.2866, 0.5553], ["O", 0.2989, 0.5444, 0.9207], ["Ta", 0.8826, 0.895, 0.5244], ["O", 0.4633, 0.7209, 0.9048], ["O", 0.8003, 0.1977, 0.5683], ["Al", 0.8145, 0.0672, 0.8374], ["O", 0.7148, 0.0419, 0.6256], ["O", 0.3397, 0.4022, 0.9828], ["Al", 0.9122, 0.8799, 0.7697], ["O", 0.2477, 0.205, 0.659], ["O", 0.1468, 0.6107, 0.9896], ["O", 0.2397, 0.765, 0.9244], ["O", 0.448, 0.844, 0.9713], ["O", 0.2088, 0.0326, 0.7881], ["O", 0.7576, 0.995, 0.5186], ["Ta", 0.4144, 0.5891, 0.8792], ["O", 0.7956, 0.9904, 0.8842], ["Al", 0.3459, 0.9105, 0.5104], ["Al", 0.4562, 0.0741, 0.5711], ["Ta", 0.1404, 0.6402, 0.9247], ["Al", 0.7195, 0.1451, 0.5219], ["O", 0.5074, 0.1887, 0.7425], ["O", 0.7516, 0.1765, 0.7298], ["O", 0.9701, 0.0531, 0.5392], ["Ta", 0.4857, 0.3716, 0.7469], ["O", 0.5854, 0.5405, 0.6654], ["O", 0.0521, 0.8988, 0.7451], ["Ta", 0.309, 0.0528, 0.658], ["O", 0.9162, 0.7313, 0.7894], ["Ta", 0.0951, 0.9845, 0.8365], ["Al", 0.3123, 0.8165, 0.8305], ["O", 0.1114, 0.1811, 0.5729], ["O", 0.2913, 0.2492, 0.9134], ["O", 0.2922, 0.7871, 0.486], ["O", 0.1056, 0.454, 0.9277], ["O", 0.2997, 0.4301, 0.8558], ["O", 0.6852, 0.0978, 0.965], ["O", 0.4771, 0.5355, 0.7448], ["O", 0.0045, 0.7334, 0.9483], ["O", 0.8998, 0.1924, 0.8321], ["O", 0.6098, 0.9795, 0.6995], ["O", 0.4229, 0.9274, 0.5586], ["Al", 0.2443, 0.3954, 0.9073], ["Ta", 0.1091, 0.5376, 0.5195], ["O", 0.6416, 0.6239, 0.4578], ["Al", 0.9844, 0.7244, 0.5926], ["Ta", 0.2683, 0.3722, 0.6615], ["Al", 0.592, 0.965, 0.6457], ["O", 0.6622, 0.234, 0.8828], ["O", 0.4874, 0.0845, 0.9094], ["O", 0.9478, 0.5936, 0.6242], ["Al", 0.9516, 0.4094, 0.9346], ["Al", 0.6811, 0.1739, 0.601], ["Ta", 0.881, 0.447, 0.6285], ["O", 0.8339, 0.4029, 0.6809], ["Al", 0.5949, 0.6027, 0.7165], ["O", 0.2816, 0.8857, 0.6802], ["O", 0.0973, 0.4004, 0.5497], ["O", 0.9459, 0.2822, 0.9629], ["O", 0.3251, 0.2979, 0.7712], ["O", 0.4704, 0.4805, 0.4911], ["Ta", 0.3336, 0.1024, 0.8916], ["Ta", 0.2436, 0.7325, 0.6534], ["O", 0.2699, 0.5541, 0.5312], ["O", 0.0766, 0.6478, 0.8724], ["O", 0.9313, 0.5369, 0.8198], ["O", 0.486, 0.0061, 0.7778], ["O", 0.1409, 0.4026, 0.6981], ["O", 0.3212, 0.8349, 0.7757], ["Ta", 0.2169, 0.9023, 0.7404], ["O", 0.2158, 0.5148, 0.7735], ["Al", 0.7834, 0.3263, 0.7253], ["Al", 0.24, 0.3894, 0.8074], ["O", 0.0963, 0.3408, 0.8161], ["O", 0.5912, 0.1362, 0.5571], ["Ta", 0.3697, 0.1196, 0.7783], ["O", 0.9982, 0.463, 0.4801], ["Al", 0.7092, 0.8513, 0.7069], ["O", 0.0146, 0.6359, 0.5484], ["O", 0.4606, 0.0549, 0.6311], ["O", 0.1351, 0.6223, 0.4579], ["Ta", 0.1623, 0.5586, 0.7231], ["Ta", 0.8868, 0.8775, 0.9102], ["Al", 0.3728, 0.8491, 0.9229], ["O", 0.6332, 0.6416, 0.9761], ["O", 0.1692, 0.0966, 0.867], ["O", 0.1242, 0.1255, 0.9809], ["O", 0.9634, 0.0427, 0.6164], ["O", 0.8169, 0.8606, 0.6697], ["O", 0.1979, 0.7241, 0.7173], ["O", 0.6012, 0.7497, 0.7118], ["O", 0.0276, 0.9343, 0.8913], ["O", 0.6256, 0.1268, 0.4598], ["O", 0.9333, 0.9755, 0.8136], ["Ta", 0.1121, 0.9954, 0.566], ["Ta", 0.6225, 0.3636, 0.8508], ["O", 0.8607, 0.8327, 0.5845], ["O", 0.3562, 0.6691, 0.8341], ["Ta", 0.9357, 0.3502, 0.8282], ["O", 0.5562, 0.4986, 0.8763], ["O", 0.052, 0.8471, 0.5553], ["O", 0.1041, 0.7565, 0.6282], ["O", 0.2509, 0.2867, 0.4962], ["Al", 0.9523, 0.6773, 0.8422], ["O", 0.4827, 0.4797, 0.5797], ["O", 0.9575, 0.3144, 0.611], ["O", 0.2154, 0.9979, 0.616], ["O", 0.5343, 0.2936, 0.9497], ["O", 0.1149, 0.1244, 0.4568], ["O", 0.7564, 0.4011, 0.8252], ["O", 0.3554, 0.9146, 0.8706], ["O", 0.6126, 0.2856, 0.6288], ["O", 0.2895, 0.9928, 0.9412], ["O", 0.6926, 0.083, 0.8063], ["O", 0.2227, 0.997, 0.5251], ["Al", 0.4763, 0.7937, 0.5829], ["O", 0.7351, 0.5875, 0.744], ["O", 0.5236, 0.347, 0.8059], ["O", 0.8864, 0.3917, 0.7617], ["O", 0.4855, 0.6992, 0.5422], ["O", 0.9999, 0.5898, 0.7234], ["O", 0.743, 0.4733, 0.5964], ["Al", 0.8448, 0.9438, 0.6265], ["Al", 0.9483, 0.1729, 0.5844], ["Ta", 0.5925, 0.4472, 0.6193], ["O", 0.3511, 0.1826, 0.5676], ["O", 0.4423, 0.9899, 0.4809], ["O", 0.8426, 0.9025, 0.9672], ["O", 0.3775, 0.1487, 0.835], ["O", 0.9261, 0.3827, 0.883], ["O", 0.3534, 0.743, 0.6134], ["Al", 0.6025, 0.1692, 0.9282], ["O", 0.2596, 0.5637, 0.6689], ["Ta", 0.641, 0.0698, 0.752], ["O", 0.7799, 0.2558, 0.4898], ["O", 0.857, 0.7472, 0.8767], ["O", 0.9701, 0.9159, 0.4733]]}, "structure_after_r2scan": {"lattice_angstrom": [[11.361, 0.0, 0.0], [0.0, 11.361, 0.0], [0.0, 0.0, 32.262]], "sites_fractional": [["Ge", 0.0156, 0.0101, 0.4343], ["Ge", 0.2161, 0.2276, 0.4437], ["Ge", 0.0189, 0.5186, 0.4295], ["Ge", 0.2331, 0.729, 0.4386], ["Ge", 0.5115, 0.0237, 0.4382], ["Ge", 0.7279, 0.2288, 0.4394], ["Ge", 0.52, 0.5203, 0.4424], ["Ge", 0.7349, 0.7293, 0.4439], ["Ge", 0.1293, 0.3705, 0.3938], ["Ge", 0.371, 0.1336, 0.3975], ["Ge", 0.1301, 0.8729, 0.3942], ["Ge", 0.3785, 0.6227, 0.3972], ["Ge", 0.6227, 0.3771, 0.3984], ["Ge", 0.8701, 0.1226, 0.3958], ["Ge", 0.6255, 0.8747, 0.4002], ["Ge", 0.8712, 0.6339, 0.3951], ["Ge", 0.9967, 0.2481, 0.3519], ["Ge", 0.2541, 0.0019, 0.352], ["Ge", 0.0004, 0.7528, 0.351], ["Ge", 0.2548, 0.4995, 0.3518], ["Ge", 0.4988, 0.2543, 0.3526], ["Ge", 0.7479, 0.9958, 0.3525], ["Ge", 0.5004, 0.7519, 0.3534], ["Ge", 0.7499, 0.4988, 0.3528], ["Ge", 0.125, 0.125, 0.3081], ["Ge", 0.375, 0.375, 0.3081], ["Ge", 0.125, 0.625, 0.3081], ["Ge", 0.375, 0.875, 0.3081], ["Ge", 0.625, 0.125, 0.3081], ["Ge", 0.875, 0.375, 0.3081], ["Ge", 0.625, 0.625, 0.3081], ["Ge", 0.875, 0.875, 0.3081], ["Ge", 0.0, 0.0, 0.2641], ["Ge", 0.25, 0.25, 0.2641], ["Ge", 0.0, 0.5, 0.2641], ["Ge", 0.25, 0.75, 0.2641], ["Ge", 0.5, 0.0, 0.2641], ["Ge", 0.75, 0.25, 0.2641], ["Ge", 0.5, 0.5, 0.2641], ["Ge", 0.75, 0.75, 0.2641], ["Ge", 0.125, 0.375, 0.2201], ["Ge", 0.375, 0.125, 0.2201], ["Ge", 0.125, 0.875, 0.2201], ["Ge", 0.375, 0.625, 0.2201], ["Ge", 0.625, 0.375, 0.2201], ["Ge", 0.875, 0.125, 0.2201], ["Ge", 0.625, 0.875, 0.2201], ["Ge", 0.875, 0.625, 0.2201], ["Ge", 0.0, 0.25, 0.1761], ["Ge", 0.25, 0.0, 0.1761], ["Ge", 0.0, 0.75, 0.1761], ["Ge", 0.25, 0.5, 0.1761], ["Ge", 0.5, 0.25, 0.1761], ["Ge", 0.75, 0.0, 0.1761], ["Ge", 0.5, 0.75, 0.1761], ["Ge", 0.75, 0.5, 0.1761], ["Ge", 0.125, 0.125, 0.1321], ["Ge", 0.375, 0.375, 0.1321], ["Ge", 0.125, 0.625, 0.1321], ["Ge", 0.375, 0.875, 0.1321], ["Ge", 0.625, 0.125, 0.1321], ["Ge", 0.875, 0.375, 0.1321], ["Ge", 0.625, 0.625, 0.1321], ["Ge", 0.875, 0.875, 0.1321], ["Ge", 0.0026, 0.994, 0.0875], ["Ge", 0.2524, 0.2453, 0.0883], ["Ge", 0.9955, 0.499, 0.0891], ["Ge", 0.2521, 0.7529, 0.0875], ["Ge", 0.498, 0.0032, 0.0857], ["Ge", 0.7473, 0.2519, 0.0856], ["Ge", 0.5046, 0.4998, 0.0889], ["Ge", 0.7505, 0.7538, 0.0889], ["Ge", 0.1165, 0.366, 0.0484], ["Ge", 0.3769, 0.1324, 0.0386], ["Ge", 0.1333, 0.8767, 0.0401], ["Ge", 0.386, 0.6314, 0.0467], ["Ge", 0.6254, 0.3866, 0.0399], ["Ge", 0.8735, 0.116, 0.0454], ["Ge", 0.6275, 0.8764, 0.0443], ["Ge", 0.8702, 0.6244, 0.0454], ["Ge", 0.016, 0.22, 0.0045], ["Ge", 0.2345, 0.0227, 0.994], ["Ge", 0.0233, 0.7194, 0.0045], ["Ge", 0.2497, 0.4976, 0.015], ["Ge", 0.4619, 0.303, 0.9984], ["Ge", 0.749, 0.9989, 0.9987], ["Ge", 0.5222, 0.7391, 0.0004], ["Ge", 0.7363, 0.5334, 0.9952], ["O", 0.276, 0.042, 0.7199], ["O", 0.8286, 0.4945, 0.954], ["O", 0.1406, 0.8245, 0.831], ["O", 0.7519, 0.9043, 0.7511], ["Ta", 0.8592, 0.5518, 0.764], ["Al", 0.4159, 0.5504, 0.5333], ["O", 0.6193, 0.3651, 0.7279], ["O", 0.3854, 0.3544, 0.6884], ["O", 0.5565, 0.8298, 0.6188], ["O", 0.7966, 0.7608, 0.4932], ["O", 0.2506, 0.3739, 0.6036], ["Ta", 0.2108, 0.2797, 0.5535], ["O", 0.2823, 0.53, 0.9197], ["Ta", 0.8678, 0.8888, 0.5223], ["O", 0.4476, 0.7058, 0.9047], ["O", 0.7801, 0.1872, 0.5672], ["Al", 0.7938, 0.0515, 0.8372], ["O", 0.6947, 0.0311, 0.6249], ["O", 0.3378, 0.3967, 0.9849], ["Al", 0.8916, 0.8659, 0.7702], ["O", 0.2246, 0.1918, 0.6591], ["O", 0.1381, 0.6033, 0.9898], ["O", 0.2259, 0.7519, 0.9241], ["O", 0.4405, 0.8353, 0.9697], ["O", 0.1893, 0.0192, 0.7878], ["O", 0.7412, 0.9868, 0.5174], ["Ta", 0.3963, 0.5767, 0.8784], ["O", 0.7754, 0.975, 0.8841], ["Al", 0.3333, 0.9045, 0.5091], ["Al", 0.4366, 0.0646, 0.5702], ["Ta", 0.1241, 0.6288, 0.925], ["Al", 0.6995, 0.1371, 0.5193], ["O", 0.4873, 0.1747, 0.7417], ["O", 0.732, 0.1645, 0.7305], ["O", 0.9537, 0.0485, 0.5378], ["Ta", 0.4662, 0.3582, 0.7457], ["O", 0.5633, 0.5251, 0.6645], ["O", 0.0322, 0.8836, 0.7459], ["Ta", 0.2877, 0.0406, 0.6573], ["O", 0.8928, 0.7183, 0.7911], ["Ta", 0.0767, 0.971, 0.8364], ["Al", 0.297, 0.8059, 0.83], ["O", 0.0949, 0.1738, 0.5711], ["O", 0.2744, 0.2393, 0.9125], ["O", 0.2842, 0.7784, 0.4857], ["O", 0.089, 0.4439, 0.9276], ["O", 0.2769, 0.417, 0.8538], ["O", 0.673, 0.0887, 0.9651], ["O", 0.4575, 0.5222, 0.7441], ["O", 0.9913, 0.7235, 0.9495], ["O", 0.8745, 0.1797, 0.8315], ["O", 0.5912, 0.9661, 0.699], ["O", 0.4042, 0.9171, 0.5586], ["Al", 0.224, 0.3841, 0.905], ["Ta", 0.0978, 0.5301, 0.5179], ["O", 0.6333, 0.6195, 0.4566], ["Al", 0.9657, 0.716, 0.591], ["Ta", 0.2447, 0.3593, 0.6607], ["Al", 0.5718, 0.9559, 0.6452], ["O", 0.6452, 0.22, 0.8819], ["O", 0.4706, 0.0774, 0.9095], ["O", 0.9261, 0.5845, 0.6224], ["Al", 0.9362, 0.3978, 0.9347], ["Al", 0.6618, 0.162, 0.5993], ["Ta", 0.8625, 0.4364, 0.6271], ["O", 0.8143, 0.3899, 0.6795], ["Al", 0.5752, 0.5888, 0.7154], ["O", 0.2562, 0.8751, 0.6791], ["O", 0.0814, 0.3926, 0.5483], ["O", 0.9356, 0.2709, 0.9631], ["O", 0.3055, 0.2851, 0.7709], ["O", 0.4629, 0.4737, 0.489], ["Ta", 0.3165, 0.0903, 0.8922], ["Ta", 0.2229, 0.7199, 0.6523], ["O", 0.2593, 0.5409, 0.5297], ["O", 0.0558, 0.6371, 0.8732], ["O", 0.9148, 0.5228, 0.8199], ["O", 0.4653, 0.9935, 0.7773], ["O", 0.1152, 0.3909, 0.6966], ["O", 0.3029, 0.823, 0.7748], ["Ta", 0.1966, 0.8877, 0.7397], ["O", 0.1927, 0.5007, 0.772], ["Al", 0.7636, 0.3141, 0.7241], ["Al", 0.2175, 0.3761, 0.8057], ["O", 0.0747, 0.3245, 0.8143], ["O", 0.5718, 0.1248, 0.5557], ["Ta", 0.3489, 0.1069, 0.7778], ["O", 0.9882, 0.4586, 0.4782], ["Al", 0.6922, 0.8386, 0.7055], ["O", 0.0053, 0.6282, 0.5478], ["O", 0.4396, 0.0444, 0.6311], ["O", 0.1273, 0.6171, 0.4566], ["Ta", 0.1378, 0.5454, 0.7219], ["Ta", 0.8672, 0.8636, 0.9108], ["Al", 0.3587, 0.8361, 0.9228], ["O", 0.6277, 0.638, 0.9772], ["O", 0.1504, 0.0806, 0.8678], ["O", 0.1197, 0.1223, 0.9819], ["O", 0.9428, 0.0359, 0.615], ["O", 0.7999, 0.8524, 0.6685], ["O", 0.1787, 0.711, 0.7162], ["O", 0.5861, 0.7354, 0.7101], ["O", 0.0072, 0.9179, 0.8905], ["O", 0.6171, 0.1246, 0.461], ["O", 0.9138, 0.9625, 0.8135], ["Ta", 0.0965, 0.9896, 0.5635], ["Ta", 0.6031, 0.3492, 0.8503], ["O", 0.8436, 0.8247, 0.5832], ["O", 0.3384, 0.6583, 0.8337], ["Ta", 0.9149, 0.3365, 0.828], ["O", 0.5354, 0.4828, 0.8755], ["O", 0.0346, 0.8415, 0.5537], ["O", 0.0841, 0.7456, 0.6271], ["O", 0.2418, 0.2815, 0.4952], ["Al", 0.9299, 0.6625, 0.8434], ["O", 0.466, 0.4637, 0.5775], ["O", 0.9394, 0.3051, 0.609], ["O", 0.1957, 0.9883, 0.6144], ["O", 0.525, 0.2842, 0.9503], ["O", 0.1069, 0.1219, 0.4557], ["O", 0.7377, 0.3935, 0.8262], ["O", 0.3412, 0.902, 0.8708], ["O", 0.5904, 0.2708, 0.6279], ["O", 0.2753, 0.9816, 0.9419], ["O", 0.6722, 0.065, 0.8059], ["O", 0.2078, 0.9884, 0.5229], ["Al", 0.458, 0.7832, 0.5826], ["O", 0.7125, 0.5723, 0.7446], ["O", 0.5077, 0.331, 0.8045], ["O", 0.8644, 0.3791, 0.7614], ["O", 0.4724, 0.6866, 0.5431], ["O", 0.9756, 0.5788, 0.7235], ["O", 0.7232, 0.4584, 0.5959], ["Al", 0.8267, 0.9349, 0.625], ["Al", 0.9292, 0.1638, 0.582], ["Ta", 0.5724, 0.4322, 0.6182], ["O", 0.3326, 0.1736, 0.5676], ["O", 0.4323, 0.9873, 0.4818], ["O", 0.8316, 0.895, 0.968], ["O", 0.356, 0.1339, 0.8347], ["O", 0.9117, 0.3667, 0.883], ["O", 0.3349, 0.7319, 0.6133], ["Al", 0.5886, 0.1589, 0.9284], ["O", 0.2352, 0.5508, 0.6677], ["Ta", 0.6209, 0.0563, 0.7515], ["O", 0.7714, 0.2497, 0.4904], ["O", 0.8355, 0.7307, 0.8785], ["O", 0.9575, 0.9155, 0.4723]]}, "definitions": "The barrier for holes is the channel's valence edge less the insulator's, and that for electrons is the insulator's conduction edge less the channel's. By our own rule, the glass's valence edge passes over one filled level for every 20 anions, which in oxides usually puts it 0.2 to 0.7 eV under the highest, and with nitrogen can put it further. Its conduction edge passes over up to as many empty levels that are spread over fewer than ten atoms.", "run_times": ["r²SCAN and HSE06 on the channel's crystal in our DFT code (8 atoms): 44 s on 16 vCPUs (Intel Xeon).", "melt, quench and vibrations of the glass with PET-MAD, 6 runs (108 atoms): 1,697 to 1,790 s each on 4 vCPUs (AMD EPYC).", "r²SCAN relaxation of the glass in our DFT code, 6 runs (108 atoms): 125 to 575 s each on 16 vCPUs (AMD EPYC).", "levels of the glass in our DFT code, once with HSE06 and twice with dielectric-dependent PBE0, 6 runs (108 atoms): 189 to 618 s each on 16 vCPUs (AMD EPYC, Intel Xeon).", "melt and quench of the insulator on the channel with PET-MAD, 10 runs (236 atoms): 1,163 to 2,434 s each on 16 vCPUs (AMD EPYC).", "r²SCAN relaxation of the stack in our DFT code, 10 runs (236 atoms): 237 to 800 s each on 16 vCPUs (AMD EPYC, Intel Xeon)."]}